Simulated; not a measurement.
{"step": "CHC(C)N* → CHCC* + N*", "face": "CoSi₂(110)", "about": "Part of a network of reactions for the thermal atomic layer deposition of CoSi2 on itself. The slab was cut from the crystal at rev-vdW-DF2's lattice (a = 5.349 Å), and is 7.6 Å thick, with its lowest 60% of atoms held and Co and Si outermost. In rev-vdW-DF2 its surface energy is 16% above that of the lowest face that was tried, (111), at chemical potentials midway between those of the film's equilibria with its two neighbouring solids. In rev-vdW-DF2's tests of this slab with Cl, CO and an adatom, a finer k-mesh than the energies' moved an energy of adsorption by up to 0.03 eV (1.8%), a wider cell (where the site was the same) by 0.02 eV (1.3%), and more held layers by 0.03 eV (1.8%), where the percentages are of those energies' mean size.", "method": "Plane-wave PAW DFT in our DFT code. rev-vdW-DF2 made the structures and vibrations, from starts that learned potentials proposed, and r²SCAN+rVV10, optB88-vdW and RPBE are single points on those structures. optB88-vdW is close kin to rev-vdW-DF2, so their agreement shows little, and RPBE has no dispersion, so it binds large fragments too weakly. A star marks what is adsorbed. Each fragment is alone in its cell on a clean face, where a film that grows is crowded and rough. Energies are electronic, with no zero-point energy unless they say so. The slab is Co30Si60, with its lowest 54 atoms held, in a cell of 1.21 nm² by 22.5 Å, with a dipole correction. Its k-mesh is 2×2 shifted for structures and 3×3 shifted for energies, which are extrapolated from a Gaussian smearing of 0.2 eV. Each energy had a search for lower electronic states. rev-vdW-DF2's also tested for a magnet, and the other methods have spin only where it found one. Wavenumbers are with the slab held still, so by the reduced mass the stretch of a bond to one of its atoms is too low, by up to about half where that atom is much the lighter. Reactants and products are each at their lowest found, and apart, from runs that aren't among those timed here. Atoms count as bonded within 1.22 times the sum of their covalent radii plus 0.1 Å, and hollows of different stacking aren't told apart.", "search": "The learned potential PET-MAD began 18 scans and 40 guesses with the bonds half made, and refined the lowest, which it also tried at 24 other places. Another learned potential climbed from 32 copies of the lowest tops. DFT tried 2 of the lowest paths, and a lower one may exist. Moves between sites and conformers are taken to be faster than the step. One calculator jumped between all these structures, which is the likely cause of any warning on its trajectory's energy.", "known_errors": ["Against 15 barriers of small molecules on Ru, Rh, Ir and NiAl, derived from measurements (three are those of functionals that match molecular beams, one of them RPBE), the mean absolute error was 0.41 eV (46% of the mean size) in rev-vdW-DF2, 0.50 (55%) in r²SCAN+rVV10, 0.35 (39%) in optB88-vdW and 0.16 (18%) in RPBE. On average rev-vdW-DF2 put the 7 from the gas 0.56 eV (77%) too low, the 5 splittings on the surface 0.29 eV (31%) too low and the 3 recombinations 0.28 eV (22%) too high. In rev-vdW-DF2, 29 differences between them of over 0.2 eV (0.87 on average) were 58% off, and 86% had the right sign. So rev-vdW-DF2 missed our pass mark (0.2 eV and 25%, with differences under 50% off and 85% right in sign). RPBE met it. Trends between faces are barely tested. No measured case had a halogen, a precursor or a large ligand, or was on Mo or a silicide.", "A random 162 steps were searched again on PET-MAD alone, about three times as hard and from another seed. In rev-vdW-DF2 its top was over 0.1 eV lower (about 14% of a typical barrier) in 24, and that much higher in 11. Only 10 of the lower ones were converged saddles that lead to the products, and those were at most 0.5 eV lower.", "As a test of the program alone, VASP made r²SCAN+rVV10 single points on the same structures for 1099 steps of smaller fragments without spin. Its barriers differed from our DFT code's by a mean 0.004 eV (0.6% of their mean size), and by at most 0.03."], "outcome": "The top is a saddle that was converged on DFT's forces, with a negative curvature along its mode. DFT relaxations from its two sides gave the structures before and after it. Those could stop at 0.05 eV/Å, so either may be a shelf and no true minimum.", "top_above_the_reactants_eV": {"rev-vdW-DF2": 1.34, "r²SCAN+rVV10": 1.36, "optB88-vdW": 1.29, "RPBE": 1.36, "range": "0.07 eV, 5% of their mean size (0.07 eV without RPBE)"}, "reaction_energy_eV": {"rev-vdW-DF2": 0.85, "r²SCAN+rVV10": 0.73, "optB88-vdW": 0.8, "RPBE": 0.81, "range": "0.12 eV, 15% of their mean size (0.12 eV without RPBE)", "signs": "agree"}, "rates": {"about": "By transition-state theory, at kT/h over the highest in free energy of the top and the two sides, with no tunnelling, diffusion or count of equivalent paths. Where two fragments meet, a constant is per site, and is to be multiplied by both coverages. The adsorbate's atoms vibrate harmonically on a rigid slab, with imaginary modes and those under 50 cm⁻¹ raised to that, which understates the entropy of what is loosely bound.", "°C": [200, 300, 400], "forward": {"rev-vdW-DF2_zero_point_change_to_the_top_eV": -0.07, "rev-vdW-DF2_prefactor_over_the_top_at_300_°C_per_s": "1.9e+13", "log10_rate_constant_per_s": {"rev-vdW-DF2": [-0.4, 2.1, 3.8], "r²SCAN+rVV10": [-0.6, 1.9, 3.7], "optB88-vdW": [0.2, 2.6, 4.2], "RPBE": [-0.5, 2.0, 3.7], "range": [0.8, 0.7, 0.5], "range_without_RPBE": [0.8, 0.7, 0.5]}}, "backward": {"rev-vdW-DF2_zero_point_change_to_the_top_eV": -0.01, "rev-vdW-DF2_prefactor_over_the_top_at_300_°C_per_s": "3.0e+12", "log10_rate_constant_per_s": {"rev-vdW-DF2": [7.3, 8.2, 8.9], "r²SCAN+rVV10": [5.9, 7.0, 7.8], "optB88-vdW": [7.5, 8.3, 9.0], "RPBE": [6.8, 7.8, 8.5], "range": [1.6, 1.3, 1.2], "range_without_RPBE": [1.6, 1.3, 1.2]}}}, "in_rev-vdW-DF2": {"apart": {"CHC(C)N*": "C to 2 Si; C to 1 Co and 1 Si; N to 1 Co and 1 Si", "CHCC*": "C to 1 Co and 1 Si (×2)", "N*": "N to 1 Co and 2 Si"}, "along_the_path": {"before": {"eV_against_the_top_on_the_structures_mesh": -1.3, "parting_C2–N5_Å": 1.38, "bonded": "C to 1 Co and 1 Si (×2); N to 2 Si"}, "top": {"eV_against_the_top_on_the_structures_mesh": 0.0, "parting_C2–N5_Å": 2.15, "bonded": "C to 1 Co and 1 Si (×2); N to 1 Co and 2 Si"}, "after": {"eV_against_the_top_on_the_structures_mesh": -0.27, "parting_C2–N5_Å": 2.92, "bonded": "C to 1 Co and 1 Si (×2); N to 1 Co and 2 Si"}}, "at_the_top": {"bonds_to_the_slab_Å": {"C1–Si(s)": [1.86], "C1–Co(s)": [1.9], "C3–Si(s)": [1.91], "C3–Co(s)": [2.04], "N5–Si(s)": [1.7, 1.7], "N5–Co(s)": [2.26]}, "own_bonds_Å": {"C1–C2": 1.3, "C2–C3": 1.4, "C3–H4": 1.1}, "bader_charge_e": -3.41, "bader_charges_e": {"C1": -0.79, "C2": -0.14, "C3": -0.73, "H4": 0.08, "N5": -1.83}, "work_function_eV": {"clean": 5.09, "with_it": 5.03}, "d_band_centre_of_the_bonded_atoms_when_clean_eV": -1.27, "largest_move_of_a_slab_atom_Å": 0.36, "wavenumbers_cm-1": "380i 250 301 317 383 419 517 548 581 655 932 1026 1087 1658 2997", "structure_Å": "C1 0.00 0.00 0.99; C2 -1.28 -0.10 1.24; C3 -2.39 -0.94 1.30; H4 -2.81 -1.23 2.27; N5 -1.96 1.80 0.49; Co(s) 1.22 1.09 0.01; Si(s) 0.75 -1.36 -0.03; Co(s) -3.97 -0.75 0.02; Si(s) -2.08 -2.27 -0.03; Co(s) -1.96 1.82 -1.76; Si(s) -3.54 1.46 0.00; Si(s) -0.53 2.58 0.02"}}, "run_times": ["a search for a fragment's poses with the learned potential PET-MAD (95 atoms): 963 s on 16 vCPUs (Intel Xeon).", "a search for a step's saddles with the learned potential PET-MAD (95 atoms): 523 s on 16 vCPUs (AMD EPYC).", "rev-vdW-DF2 search for a saddle and its ends in our DFT code, with the learned potential PET-MAD choosing the steps (95 atoms): 1,309 s on 16 vCPUs (Intel Xeon).", "rev-vdW-DF2 relaxation of a slab in our DFT code (90 atoms): 25 s on 16 vCPUs (AMD EPYC).", "rev-vdW-DF2 single point on a slab in our DFT code, with a search for lower electronic states, 3 runs (90 to 95 atoms): 28 to 359 s each on 16 vCPUs (AMD EPYC).", "r²SCAN+rVV10 single point on a slab in our DFT code, with a search for lower electronic states, 2 runs (90 to 95 atoms): 105 to 234 s each on 16 vCPUs (AMD EPYC, Intel Xeon).", "optB88-vdW single point on a slab in our DFT code, with a search for lower electronic states, 2 runs (90 to 95 atoms): 46 to 57 s each on 16 vCPUs (Intel Xeon).", "RPBE single point on a slab in our DFT code, with a search for lower electronic states, 2 runs (90 to 95 atoms): 50 to 101 s each on 16 vCPUs (Intel Xeon).", "searches for saddles and their ends with a learned potential, and not DFT (95 atoms): 23 s on one shared H100.", "rev-vdW-DF2 force constants of an adsorbate by finite differences in our DFT code (95 atoms): 551 s on 16 vCPUs (AMD EPYC)."]}